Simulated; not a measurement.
{"formula": "Cs2MgI3Br", "space_group": "Immm", "property": "relaxed structure and formation energy", "method": {"name": "r²SCAN+rVV10", "program": "our DFT code"}, "notes": ["A learned potential took the relaxation's first steps, and DFT finished it. No distortion of lower symmetry was looked for, except any that an order of spins or orbitals brings, so the crystal may be unstable against one.", "The values with spin–orbit coupling rest on a further run, with no atom moved. All the others leave it out. In our tests on six compounds, our DFT code and VASP differed by 0.01 eV per atom on average in the coupling's effect on the formation energy.", "The hull is built from a list of measured and predicted phases of these elements, in the same method. Most of those were relaxed by a learned potential and then loosely by DFT, which in a few left the potential's cell as it was.", "A label such as I1 counts that element's sites, in the structure's order.", "The formation energy is relative to bcc Cs, hcp Mg, solid I₂ and solid Br₂.", "Our list of phases has no other structure of this formula, so none was compared.", "The gap of a halide in r²SCAN+rVV10 is typically 25 to 35% too narrow, by our tests.", "With spin–orbit coupling a gap in r²SCAN+rVV10 is usually too narrow, so it needn't be nearer the real one than the gap without."], "structure": {"cell": {"a": 5.401, "b": 5.791, "c": 18.826}, "sites": [["Cs", "4i", 0, 0, 0.3588], ["Mg", "2a", 0, 0, 0], ["I", "2d", 0.5, 0, 0.5], ["I", "4i", 0, 0, 0.1563], ["Br", "2b", 0, 0.5, 0.5]], "relaxed_in": "r²SCAN+rVV10", "before_relaxation": {"source": "a calculated one from the Alexandria database", "space_group": "Immm", "cell": {"a": 5.552, "b": 5.923, "c": 19.179}, "sites": [["Cs", "4i", 0, 0, 0.3596], ["Mg", "2a", 0, 0, 0], ["I", "2d", 0.5, 0, 0.5], ["I", "4i", 0, 0, 0.1531], ["Br", "2b", 0, 0.5, 0.5]]}}, "values": {"formation_energy_eV_per_atom": -1.652, "energy_above_hull_meV_per_atom": 21, "cohesive_energy_eV_per_atom": 2.97, "band_gap_eV": 3.59, "gap_is_direct": false, "least_direct_gap_eV": 3.73, "density_g_per_cm3": 4.23, "volume_Å3_per_atom": 42.05, "magnetic_order": "none", "formation_energy_with_spin_orbit_eV_per_atom": -1.639, "band_gap_with_spin_orbit_eV": 3.41, "least_direct_gap_with_spin_orbit_eV": 3.43, "dimensions_of_bonding": 3, "is_polar": false, "nearest_neighbours_Å": {"Mg–Br": 2.7, "Mg–I": 2.9, "Cs–I": 3.79}, "neighbours": {"Cs": "7 I (2 at 3.79, 1 at 3.81 and 4 at 3.97 Å) and 2 Br at 3.93 Å", "Mg": "2 Br at 2.70 Å and 4 I (2 at 2.90 and 2 at 2.94 Å) [MgBr₂I₄ octahedron]", "I1": "2 Mg at 2.90 Å (180° apart) and 4 Cs at 3.79 Å", "I2": "1 Mg at 2.94 Å and 5 Cs (1 at 3.81 and 4 at 3.97 Å)", "Br": "2 Mg at 2.70 Å (180° apart) and 4 Cs at 3.93 Å"}, "lowest_mixture_of_other_formulas": [{"formula": "CsMgI3", "space_group": "P6_3/mmc", "share_of_atoms": 0.476, "formation_energy_eV_per_atom": -1.478, "structure_is_from": "the Materials Project"}, {"formula": "CsI", "space_group": "Pm-3m", "share_of_atoms": 0.286, "formation_energy_eV_per_atom": -1.802, "structure_is_from": "the Materials Project"}, {"formula": "CsMgBr3", "space_group": "P6_3/mmc", "share_of_atoms": 0.238, "formation_energy_eV_per_atom": -1.908, "structure_is_from": "the Materials Project"}], "energy_above_that_mixture_meV_per_atom": 21}, "notes_on_the_results": {"notes": ["Through its 4 I and 2 Br, Mg shares corners with 4 Mg (Mg–Br/I–Mg 180°). That count leaves out Cs.", "No moments survive from a start with parallel spins.", "The band gap is indirect, from a point near k = (0, 0.4, 1) to Γ. The least direct gap lies at Γ. Here k is in the reciprocal axes of the conventional cell."], "on_the_method": {"known_error": "On compounds with a large volume per atom in our tests, it missed measured formation enthalpies by 0.06 eV per atom and volumes by 1.7% on average. Its competing phases and elements may have used any of our builds. Put on one zero, their energies agreed within 0.13 meV per atom in nine of ten, but about one magnetic run in fifty ended in another state."}}, "run_times": {"relaxation_and_ground_state": ["The learned potential PET-MAD, first guess at the structure, which DFT may not use (7 atoms): 10 s on 4 vCPUs (AMD EPYC).", "Our DFT code, r²SCAN+rVV10 single point, 2 runs (7 atoms): 13 s (24 k-points) and 29 s (36 k-points, spin-polarised) on 4 vCPUs (Intel Xeon).", "Our DFT code, r²SCAN+rVV10 relaxation (7 atoms, 36 k-points, 6 steps): 25 s on 4 vCPUs (Intel Xeon).", "Our DFT code, r²SCAN+rVV10 relaxation (7 atoms, 147 k-points, 3 steps): 8 s on 16 vCPUs (Intel Xeon).", "Our DFT code, r²SCAN+rVV10 single point with band energies, 2 runs (7 atoms, 36 k-points): 12 s (bands at 16 k-points) and 46 s (bands at 63 k-points) on 4 vCPUs (Intel Xeon).", "Our DFT code, r²SCAN+rVV10+SOC single point with band energies, 2 runs (7 atoms, 24 k-points): 4 s (bands at 10 k-points) and 23 s (with a search for the band edges over many further k-points) on 16 vCPUs.", "Together these used 18 vCPU-minutes."]}}